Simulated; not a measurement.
{"formula": "C8H6AgNO2", "space_group": "P2_1/c", "property": "refractive index and optical absorption", "method": {"name": "r²SCAN+rVV10 by independent particles, moved to HSE06's gap, without excitons, local fields, phonons or spin–orbit coupling", "program": "dft", "known_error": "In our tests on 54 crystals with direct gaps over 1.2 eV, it missed the refractive index measured below the gap by 3% on average, while Abbe numbers were about a quarter too high, and absorption near the edge was often only half the measured."}, "notes": ["Local fields would lower the index and the absorption most for light polarised perpendicular to its chains.", "The onsets share the error of HSE06's gap. In our tests on 80 compounds of Cu or Ag, HSE06 missed the measured gap by 0.35 eV on average, and was usually too narrow.", "Coordinates of k are in the reciprocal axes of the conventional cell.", "The remaining notes are on the crystal's structure and ground state.", "r²SCAN+rVV10 puts Cu's and Ag's filled d levels too high, so such a compound's gap is typically 0.6 to 1.1 eV too narrow, and can close."], "structure": {"cell": {"a": 9.715, "b": 11.434, "c": 6.638, "beta": 109.11}, "sites": [["Ag", "4e", 0.2061, 0.1783, 0.0168], ["C", "4e", 0.1285, 0.5771, 0.418], ["C", "4e", 0.1435, 0.697, 0.4172], ["C", "4e", 0.2037, 0.5471, 0.9895], ["C", "4e", 0.2356, 0.08, 0.4969], ["C", "4e", 0.282, 0.7532, 0.0028], ["C", "4e", 0.3073, 0.6276, 0.0073], ["C", "4e", 0.3738, 0.5514, 0.5897], ["C", "4e", 0.3992, 0.6703, 0.5859], ["O", "4e", 0.1357, 0.146, 0.5246], ["O", "4e", 0.35, 0.1181, 0.4747], ["N", "4e", 0.241, 0.5042, 0.5051], ["H", "4e", 0.0231, 0.5368, 0.3447], ["H", "4e", 0.0478, 0.7504, 0.345], ["H", "4e", 0.093, 0.5718, 0.9763], ["H", "4e", 0.4183, 0.5998, 0.029], ["H", "4e", 0.4619, 0.4915, 0.6651], ["H", "4e", 0.5092, 0.7037, 0.6549]], "relaxed_in": "r²SCAN+rVV10", "starting_structure": "a measured one from the Crystallography Open Database"}, "values": {"refractive_index_at_long_wavelengths": 1.9, "electronic_permittivity": 3.65, "refractive_index_at_589_nm": 1.97, "refractive_index_at_589_nm_by_polarisation": {"at 4° from c": 1.67, "nearly perpendicular to the bc plane": 1.96, "along b": 2.28}, "birefringence_at_long_wavelengths": 0.512, "birefringence_at_589_nm": 0.609, "abbe_number": 17, "onset_of_direct_absorption_at_1_per_μm_eV": 3.52, "onset_above_band_gap_eV": 0.12, "onset_of_direct_absorption_at_10_per_μm_eV": 4.25, "direct_absorption_at_589_nm_per_μm": 0, "efficiency_of_an_ideal_solar_cell_0.5_μm_thick_by_direct_absorption_percent": 1.2}, "ground_state": {"method": "r²SCAN+rVV10", "program": "dft", "energy_above_hull_meV_per_atom": 265, "magnetic_order": "none"}, "notes_on_the_results": {"notes": ["Every transition is moved up by 1.11 eV, which makes the least direct gap 3.44 eV, as in HSE06. The band gap in HSE06 is 3.39 eV, and without phonons nothing is absorbed between the two.", "The transition across r²SCAN+rVV10's least direct gap, at a point near k = (0, 0.11, 0), is forbidden or nearly so: its Kane energy 2|p|²/m is under 0.01 eV. The first transition at that point whose mean Kane energy is 1 eV or more lies 0.91 eV higher.", "The polarisations' onsets lie close together: their spread, from where one reaches 1 per μm to where all do, is 0.05 eV.", "Up to 10 eV, the mean ε₂, smoothed by 0.1 eV, has peaks of 0.75 at 3.7 eV, 6.8 at 4.5 eV, 2.7 at 7.5 eV and 3.0 at 8.2 eV.", "The mean indices, the absorption, its onsets and the efficiency are from n and k averaged over the three principal polarisations, whose permittivities are the eigenvalues of the complex tensor. The electronic permittivity is the mean of those eigenvalues in the static limit, and so needn't be the mean index squared.", "The remaining notes are on the crystal's structure and ground state.", "Its volume ends 6% smaller than in the measured structure from which it began. The calculation leaves out thermal and zero-point expansion."]}, "run_times": {"this_property": ["HSE06 single point with band energies (72 atoms, 12 k-points, bands at 9 k-points): 49 s on 32 vCPUs (AMD EPYC).", "r²SCAN+rVV10 single point with independent-particle optics (72 atoms, 36 k-points, 319 bands, k·p interpolation between the k-points): 76 s on 16 vCPUs (AMD EPYC).", "r²SCAN+rVV10 single point with independent-particle optics (72 atoms, 36 k-points, 1 k-point for the optics, 93 empty bands): 40 s on 16 vCPUs (AMD EPYC).", "Together these used 57 vCPU-minutes."]}}